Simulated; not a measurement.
{"material": "amorphous SiO₂/largely crystalline HfO₂ with an oxide layer of 75% Rb and 25% Ge", "family": "dipole layers between amorphous silica and largely crystalline hafnia", "design": {"dopant": "Rb", "codopant": "Ge", "share": 25}, "added_cations_1e14_per_cm2": {"Ge": 1.81, "Rb": 5.44}, "method": "Learned potentials made this structure. NEP89 quenched the two films, and PET-MAD relaxed them, and then, with every mass set to 25 u, melted the middle of the stack at 5000 K, held it at 3200 K for 4.5 ps, cooled it to 1400 K in 9 ps and then to 100 K, and relaxed it. r²SCAN at 500 eV (PAW, Γ point, dipole correction) then relaxed it for up to 12 steps, towards 0.12 eV/Å. Atoms tagged 0 stayed where the potentials put them, and those tagged 2 moved as one body. The undoped stacks' and crystalline oxides' values were calculated beforehand in the DFT code, with the same PAW files. A threshold shift is the vacuum step of a blank, which is the same stack with a layer of HfO₂, less this stack's.", "check_against_measurements": "This method missed its check: for six elements, differences between mean shifts were 0.32 V off, where 0.25 was allowed and predicting no change gives 0.44. That supports a large change's direction, and not its size. The other quantities are unchecked. No measured shift was compared for Ge. No measured shift was compared for Rb.", "limits": "There is no silicon channel, gate metal or fixed charge, and the layer was put at the interface by hand. The potentials have no explicit long-range electrostatics. PET-MAD's energies favour large dipoles more than r²SCAN's do, so it probably exaggerates differences between layers. The slab's free faces can set its gap. The melt's height is fixed by an assumed volume for each oxide, which the added thickness mostly repeats.", "note": "This is one small glass. Its step scatters from glass to glass by 0.6 to 1.2 V, depending on the layer, so only the mean of many is a prediction. A state's shares are as the DFT code divides it among the atoms, and another division would give other shares.", "zero_of_the_shifts": "The blank only adds HfO₂ to HfO₂, which should shift nothing, yet its vacuum step lies 0.26 ± 0.05 V from that of the stack with no layer, for an unknown cause. So the zero of these shifts is unsure by about that much, and those from the blank were mostly more negative than the measured ones.", "threshold_shift_of_all_cells_V": {"mean": -1.638, "standard_error": 0.102, "cells": 123, "mean_from_the_stack_with_no_layer": -1.373}, "r2SCAN": {"vacuum_step_hafnia_less_silica_eV": -0.327, "slab_gap_eV": 3.486, "highest_filled_state_shares": {"O": 0.95, "Si": 0.0, "Hf": 0.01, "Rb": 0.02, "Ge": 0.02}, "lowest_empty_state_shares": {"O": 0.58, "Si": 0.1, "Hf": 0.09, "Rb": 0.17, "Ge": 0.07}, "threshold_shift_V": -1.232, "largest_force_left_eV_per_angstrom": 0.07, "dopants": {"Ge": {"effective_coordination_number": 3.98, "oxygen_bond_angstrom": 1.776, "share_of_its_oxygens_on_Si": 0.25, "share_of_its_oxygens_on_Hf": 0.62}, "Rb": {"effective_coordination_number": 5.85, "oxygen_bond_angstrom": 2.908, "share_of_its_oxygens_on_Si": 0.52, "share_of_its_oxygens_on_Hf": 0.44}}, "Si_O_Si_bridges": 47, "oxygens_on_one_Si": 3, "O_O_bonds": 0}, "structure_from_the_learned_potentials": {"cell_angstrom": [10.5, 10.5, 29.0], "elements": "O O Si O O O O Si Si O O Si O O O Si O O Si Si Si O O Si O O O Si O O Si Si O O O O O Si Si O O O Si Si O O Si O O Si O O O O O O O O O Si O Si Si O O O O Si Si O O Si O Hf O Hf O Hf Hf O O Hf Hf O O O O Hf O O O O O O O Hf O Hf O Hf O Hf O O Hf O O Hf O O O Hf O Hf O O O O O Hf O O O Hf O O O O Hf Hf O Hf Hf Hf O O O Hf O O O O O Hf O O Rb Rb O Rb Rb Ge O O O Rb Ge Rb O", "tags": "011101000101001110010010000011001100010010101110111010100001101011110111112211121121222211222112111112122111222222221111121112121221121222211222111111111111111", "positions_angstrom": [[2.293, 9.936, 7.124], [7.855, 0.544, 9.91], [4.825, 7.61, 12.031], [2.87, 5.188, 10.815], [10.026, 10.475, 7.329], [6.333, 7.224, 12.616], [7.614, 9.796, 6.02], [3.198, 8.731, 6.53], [0.568, 2.601, 8.597], [3.66, 1.118, 12.585], [9.346, 1.275, 5.232], [3.033, 10.128, 12.921], [1.461, 1.271, 8.605], [9.196, 4.045, 5.364], [5.793, 2.591, 12.394], [6.195, 6.578, 9.682], [3.752, 6.602, 12.72], [6.15, 9.936, 8.176], [1.002, 10.329, 8.024], [7.308, 3.2, 12.719], [3.392, 6.002, 7.406], [3.493, 7.612, 7.682], [7.227, 4.814, 12.869], [0.441, 7.893, 5.729], [5.853, 1.203, 6.214], [0.282, 7.858, 7.371], [1.754, 5.787, 7.472], [6.083, 5.442, 6.671], [6.313, 5.255, 10.657], [5.33, 0.589, 10.636], [0.398, 6.431, 8.181], [9.341, 2.633, 6.153], [4.926, 7.466, 10.382], [3.88, 2.824, 10.438], [2.081, 8.043, 5.457], [0.166, 2.857, 7.055], [4.703, 9.292, 6.048], [3.095, 4.068, 9.698], [6.062, 10.117, 6.559], [10.09, 9.16, 5.148], [2.359, 4.516, 13.467], [6.029, 2.026, 8.675], [2.492, 5.605, 12.337], [9.2, 10.286, 5.924], [0.826, 9.507, 9.429], [1.582, 3.675, 9.238], [0.488, 9.771, 10.979], [9.614, 5.577, 7.586], [10.066, 0.601, 11.291], [4.66, 1.836, 11.48], [9.731, 2.47, 9.475], [6.267, 6.156, 8.114], [7.528, 7.242, 10.326], [4.55, 5.86, 6.205], [1.831, 9.886, 11.867], [10.116, 6.56, 5.218], [7.469, 5.895, 5.898], [5.995, 3.833, 6.675], [8.076, 2.392, 7.133], [6.327, 0.58, 9.349], [4.269, 9.07, 12.636], [9.087, 5.544, 6.009], [8.955, 1.558, 10.536], [3.85, 4.76, 8.376], [10.127, 8.507, 11.506], [1.111, 6.5, 12.245], [2.344, 10.226, 14.437], [10.334, 6.894, 11.324], [6.465, 2.39, 7.157], [9.026, 6.192, 11.978], [0.243, 6.544, 9.773], [7.352, 6.109, 11.719], [6.466, 4.59, 20.139], [8.252, 0.773, 19.696], [4.76, 0.496, 21.842], [8.252, 1.758, 23.421], [4.614, 2.144, 18.164], [1.228, 6.079, 19.699], [2.976, 3.362, 18.66], [6.498, 2.909, 23.85], [2.993, 4.606, 20.219], [6.55, 8.583, 18.647], [9.998, 4.344, 22.319], [10.032, 1.846, 19.869], [4.759, 5.746, 21.837], [10.004, 0.468, 23.796], [1.248, 0.502, 21.838], [4.754, 7.006, 23.418], [1.301, 4.753, 18.164], [6.634, 3.25, 16.36], [10.007, 8.159, 23.848], [8.255, 8.474, 22.035], [4.756, 8.473, 22.03], [4.902, 9.87, 18.228], [8.197, 7.366, 17.993], [4.752, 1.758, 23.421], [6.505, 9.85, 20.234], [4.803, 5.975, 19.698], [8.204, 9.842, 18.288], [6.436, 3.325, 18.42], [6.568, 7.13, 20.039], [1.249, 1.759, 23.42], [1.874, 10.217, 17.717], [1.248, 3.226, 22.029], [1.251, 7.009, 23.415], [2.974, 9.835, 20.09], [3.072, 7.078, 19.89], [9.978, 3.312, 18.378], [6.508, 0.468, 23.793], [4.751, 3.22, 22.026], [3.001, 5.716, 23.781], [10.004, 9.596, 22.322], [8.247, 5.752, 21.838], [3.0, 4.339, 22.316], [8.249, 3.225, 22.031], [1.243, 5.749, 21.835], [8.21, 2.123, 18.175], [1.307, 2.249, 18.149], [0.064, 8.904, 16.156], [9.883, 8.539, 18.305], [1.26, 7.62, 18.271], [3.002, 8.156, 23.847], [2.978, 1.886, 20.069], [4.736, 0.752, 19.718], [10.01, 4.598, 20.13], [6.502, 5.717, 23.794], [9.924, 7.132, 19.843], [6.502, 8.158, 23.852], [3.198, 8.523, 18.416], [6.507, 9.592, 22.324], [8.26, 0.501, 21.84], [1.305, 0.747, 19.603], [8.262, 5.945, 19.701], [6.5, 4.343, 22.321], [7.752, 0.594, 15.698], [9.999, 2.91, 23.848], [3.002, 0.467, 23.789], [8.253, 7.006, 23.422], [3.0, 2.908, 23.846], [4.66, 4.63, 18.175], [10.207, 9.816, 19.924], [1.254, 8.476, 22.024], [9.998, 5.718, 23.791], [3.005, 9.592, 22.322], [4.925, 7.368, 18.14], [9.604, 3.118, 16.272], [5.012, 0.671, 15.788], [8.198, 5.632, 15.645], [6.466, 1.852, 19.906], [1.422, 6.099, 15.698], [0.545, 2.462, 13.809], [1.716, 9.453, 16.06], [3.028, 8.344, 16.302], [8.017, 2.692, 14.057], [8.281, 2.603, 11.547], [8.097, 9.715, 13.425], [8.062, 2.256, 15.88], [4.847, 4.777, 14.725], [8.226, 4.63, 18.218]]}, "structure_after_r2SCAN": {"cell_angstrom": [10.5, 10.5, 29.0], "elements": "O O Si O O O O Si Si O O Si O O O Si O O Si Si Si O O Si O O O Si O O Si Si O O O O O Si Si O O O Si Si O O Si O O Si O O O O O O O O O Si O Si Si O O O O Si Si O O Si O Hf O Hf O Hf Hf O O Hf Hf O O O O Hf O O O O O O O Hf O Hf O Hf O Hf O O Hf O O Hf O O O Hf O Hf O O O O O Hf O O O Hf O O O O Hf Hf O Hf Hf Hf O O O Hf O O O O O Hf O O Rb Rb O Rb Rb Ge O O O Rb Ge Rb O", "tags": "011101000101001110010010000011001100010010101110111010100001101011110111112211121121222211222112111112122111222222221111121112121221121222211222111111111111111", "positions_angstrom": [[2.293, 9.936, 7.124], [7.906, 0.443, 9.773], [4.902, 7.59, 11.961], [2.9, 5.264, 10.711], [10.026, 10.475, 7.329], [6.377, 7.149, 12.577], [7.614, 9.796, 6.02], [3.198, 8.731, 6.53], [0.568, 2.601, 8.597], [3.659, 1.1, 12.49], [9.346, 1.275, 5.232], [3.122, 10.072, 12.733], [1.461, 1.271, 8.605], [9.196, 4.045, 5.364], [5.803, 2.543, 12.447], [6.243, 6.541, 9.671], [3.775, 6.649, 12.642], [6.15, 9.936, 8.176], [1.002, 10.329, 8.024], [7.354, 3.125, 12.58], [3.392, 6.002, 7.406], [3.493, 7.612, 7.682], [7.255, 4.734, 12.79], [0.441, 7.893, 5.729], [5.853, 1.203, 6.214], [0.282, 7.858, 7.371], [1.754, 5.787, 7.472], [6.083, 5.442, 6.671], [6.319, 5.209, 10.619], [5.378, 0.608, 10.623], [0.398, 6.431, 8.181], [9.341, 2.633, 6.153], [5.001, 7.459, 10.32], [3.903, 2.848, 10.439], [2.081, 8.043, 5.457], [0.166, 2.857, 7.055], [4.703, 9.292, 6.048], [3.109, 4.067, 9.683], [6.062, 10.117, 6.559], [10.09, 9.16, 5.148], [2.591, 4.399, 13.302], [6.029, 2.026, 8.675], [2.597, 5.575, 12.265], [9.2, 10.286, 5.924], [0.81, 9.462, 9.383], [1.589, 3.662, 9.25], [0.488, 9.733, 10.929], [9.614, 5.577, 7.586], [10.054, 0.554, 11.229], [4.699, 1.85, 11.461], [9.742, 2.446, 9.454], [6.267, 6.156, 8.114], [7.602, 7.154, 10.301], [4.55, 5.86, 6.205], [1.884, 9.869, 11.722], [10.116, 6.56, 5.218], [7.469, 5.895, 5.898], [5.995, 3.833, 6.675], [8.076, 2.392, 7.133], [6.351, 0.576, 9.332], [4.387, 9.079, 12.466], [9.087, 5.544, 6.009], [8.932, 1.49, 10.452], [3.85, 4.76, 8.376], [10.213, 8.436, 11.5], [1.141, 6.377, 12.262], [2.485, 10.071, 14.246], [10.389, 6.819, 11.327], [6.465, 2.39, 7.157], [9.067, 6.142, 11.986], [0.271, 6.492, 9.773], [7.386, 6.037, 11.683], [6.892, 4.139, 19.604], [8.676, 0.309, 19.148], [5.202, 0.023, 21.292], [8.694, 1.284, 22.871], [5.048, 1.677, 17.64], [1.662, 5.604, 19.177], [3.406, 2.884, 18.132], [6.94, 2.436, 23.3], [3.428, 4.148, 19.672], [6.963, 8.122, 18.1], [10.44, 3.87, 21.769], [10.448, 1.386, 19.333], [5.201, 5.272, 21.287], [10.447, -0.006, 23.245], [1.691, 0.028, 21.288], [5.196, 6.532, 22.868], [1.735, 4.283, 17.639], [7.012, 2.915, 15.9], [10.45, 7.685, 23.298], [8.697, 8.0, 21.485], [5.199, 7.999, 21.48], [5.315, 9.405, 17.658], [8.626, 6.908, 17.465], [5.195, 1.284, 22.871], [6.926, 9.382, 19.674], [5.227, 5.514, 19.158], [8.621, 9.384, 17.734], [6.855, 2.868, 17.929], [6.976, 6.676, 19.485], [1.692, 1.285, 22.87], [2.18, 9.724, 17.3], [1.691, 2.752, 21.479], [1.693, 6.535, 22.865], [3.428, 9.367, 19.552], [3.516, 6.622, 19.347], [10.424, 2.861, 17.871], [6.951, -0.006, 23.243], [5.194, 2.746, 21.476], [3.443, 5.243, 23.23], [10.447, 9.122, 21.772], [8.69, 5.278, 21.288], [3.442, 3.865, 21.766], [8.691, 2.751, 21.481], [1.686, 5.276, 21.285], [8.632, 1.668, 17.622], [1.741, 1.778, 17.623], [0.366, 8.446, 15.728], [10.3, 8.086, 17.852], [1.671, 7.142, 17.774], [3.444, 7.682, 23.296], [3.411, 1.422, 19.538], [5.164, 0.273, 19.172], [10.462, 4.14, 19.594], [6.945, 5.243, 23.244], [10.346, 6.665, 19.347], [6.944, 7.684, 23.302], [3.614, 8.055, 17.887], [6.95, 9.118, 21.774], [8.702, 0.027, 21.29], [1.726, 0.298, 19.104], [8.684, 5.497, 19.176], [6.943, 3.869, 21.771], [8.155, 0.33, 15.128], [10.442, 2.436, 23.298], [3.444, -0.007, 23.239], [8.696, 6.532, 22.872], [3.443, 2.434, 23.296], [5.078, 4.172, 17.645], [10.599, 9.366, 19.441], [1.696, 8.002, 21.474], [10.441, 5.244, 23.24], [3.447, 9.118, 21.771], [5.344, 6.892, 17.55], [10.045, 2.764, 15.79], [5.412, 0.433, 15.186], [8.582, 5.205, 15.186], [6.899, 1.38, 19.379], [1.421, 5.698, 15.354], [0.912, 2.221, 13.433], [2.008, 9.034, 15.653], [3.33, 7.91, 15.775], [8.378, 2.618, 13.69], [8.076, 2.58, 11.236], [8.688, 8.751, 13.87], [8.466, 1.967, 15.424], [5.008, 5.125, 14.868], [8.668, 4.173, 17.72]]}, "run_times": ["melt and quench of 2 cells with the learned potential PET-MAD, 64 runs (159 atoms): 2,054 to 6,371 s each on 4 vCPUs (AMD EPYC, Intel Xeon).", "r²SCAN relaxation, 125 runs (159 atoms): 105 to 773 s each on 16 vCPUs (AMD EPYC, Intel Xeon).", "HSE06 single point, 4 runs (159 atoms): 440 to 1,208 s each on 16 vCPUs (AMD EPYC, Intel Xeon)."]}